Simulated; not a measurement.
{"material": "amorphous SiO₂/largely crystalline HfO₂ with an oxide layer of 50% Ce and 50% Zr", "family": "dipole layers between amorphous silica and largely crystalline hafnia", "design": {"dopant": "Ce", "codopant": "Zr", "share": 50}, "added_cations_1e14_per_cm2": {"Ce": 3.63, "Zr": 3.63}, "method": "Learned potentials made this structure. NEP89 quenched the two films, and PET-MAD relaxed them, and then, with every mass set to 25 u, melted the middle of the stack at 5000 K, held it at 3200 K for 4.5 ps, cooled it to 1400 K in 9 ps and then to 100 K, and relaxed it. r²SCAN at 500 eV (PAW, Γ point, dipole correction) then relaxed it for up to 12 steps, towards 0.12 eV/Å. Atoms tagged 0 stayed where the potentials put them, and those tagged 2 moved as one body. The undoped stacks' and crystalline oxides' values were calculated beforehand in the DFT code, with the same PAW files. A threshold shift is the vacuum step of a blank, which is the same stack with a layer of HfO₂, less this stack's.", "check_against_measurements": "This method missed its check: for six elements, differences between mean shifts were 0.32 V off, where 0.25 was allowed and predicting no change gives 0.44. That supports a large change's direction, and not its size. The other quantities are unchecked. No measured shift was compared for Ce. No measured shift was compared for Zr.", "limits": "There is no silicon channel, gate metal or fixed charge, and the layer was put at the interface by hand. The potentials have no explicit long-range electrostatics. PET-MAD's energies favour large dipoles more than r²SCAN's do, so it probably exaggerates differences between layers. The slab's free faces can set its gap. The melt's height is fixed by an assumed volume for each oxide, which the added thickness mostly repeats.", "note": "This is one small glass. Its step scatters from glass to glass by 0.6 to 1.2 V, depending on the layer, so only the mean of many is a prediction. A state's shares are as the DFT code divides it among the atoms, and another division would give other shares.", "zero_of_the_shifts": "The blank only adds HfO₂ to HfO₂, which should shift nothing, yet its vacuum step lies 0.26 ± 0.05 V from that of the stack with no layer, for an unknown cause. So the zero of these shifts is unsure by about that much, and those from the blank were mostly more negative than the measured ones.", "threshold_shift_of_all_cells_V": {"mean": -0.404, "standard_error": 0.06, "cells": 124, "mean_from_the_stack_with_no_layer": -0.144}, "r2SCAN": {"vacuum_step_hafnia_less_silica_eV": -1.563, "slab_gap_eV": 1.377, "highest_filled_state_shares": {"O": 0.94, "Si": 0.02, "Hf": 0.01, "Ce": 0.02, "Zr": 0.0}, "lowest_empty_state_shares": {"O": 0.05, "Si": 0.0, "Hf": 0.0, "Ce": 0.95, "Zr": 0.0}, "threshold_shift_V": 0.148, "largest_force_left_eV_per_angstrom": 0.087, "dopants": {"Ce": {"effective_coordination_number": 5.03, "oxygen_bond_angstrom": 2.248, "share_of_its_oxygens_on_Si": 0.3, "share_of_its_oxygens_on_Hf": 0.75}, "Zr": {"effective_coordination_number": 5.4, "oxygen_bond_angstrom": 2.105, "share_of_its_oxygens_on_Si": 0.26, "share_of_its_oxygens_on_Hf": 0.58}}, "Si_O_Si_bridges": 42, "oxygens_on_one_Si": 12, "O_O_bonds": 0}, "structure_from_the_learned_potentials": {"cell_angstrom": [10.5, 10.5, 29.0], "elements": "O O O O O Si Si O Si Si Si O Si Si O O O Si O Si Si O O Si Si Si O O O O O Si O O O O O O O O Si O O O Si O O O O O O O O Si O O O Si Si O Si Si Si O Si O Si O O O O O Hf O O O Hf O Hf O O O O O O O Hf O O O Hf Hf O O O O Hf O O O O O O Hf Hf O Hf O Hf O O Hf O O Hf Hf O O Hf O Hf O Hf O Hf O Hf O O Hf O Hf O O Hf O O O O O O O Hf Hf O Ce O Ce Ce O O Zr O Zr O O O O Zr O Zr O O O O O O Ce", "tags": "101011000000111100101101001100010011001110100001010111001011010010110110211222221212112212212221212111111112222111222112211211122212121221211211111111111111111111111111", "positions_angstrom": [[10.356, 8.059, 11.362], [6.463, 9.793, 5.106], [8.553, 6.462, 12.397], [7.145, 3.904, 5.487], [6.458, 5.008, 12.528], [9.32, 0.716, 8.827], [5.062, 9.721, 5.944], [4.737, 3.018, 6.03], [2.286, 0.317, 6.024], [1.471, 7.931, 7.293], [6.609, 5.971, 8.379], [3.157, 4.156, 7.76], [1.264, 4.35, 13.244], [9.253, 7.903, 12.554], [1.186, 8.187, 8.913], [2.315, 0.606, 14.024], [5.326, 6.929, 8.005], [5.747, 4.28, 6.222], [0.475, 3.434, 12.208], [3.699, 2.698, 7.22], [0.555, 9.001, 10.198], [2.234, 5.652, 9.905], [3.79, 0.089, 5.388], [5.838, 5.034, 11.037], [8.681, 3.822, 6.055], [6.807, 9.943, 8.373], [9.82, 9.912, 9.609], [4.265, 9.942, 16.022], [4.597, 8.189, 5.834], [6.177, 4.528, 7.773], [0.676, 4.201, 8.399], [4.359, 2.462, 9.992], [8.748, 3.639, 7.675], [8.982, 10.395, 5.167], [0.28, 5.449, 14.013], [6.785, 5.815, 9.962], [1.889, 9.407, 6.735], [8.011, 6.479, 7.659], [9.878, 2.045, 9.6], [7.715, 0.803, 8.629], [2.182, 4.271, 9.077], [4.516, 2.015, 8.439], [6.711, 8.375, 14.48], [9.978, 0.842, 7.383], [9.97, 1.032, 5.767], [5.452, 10.163, 7.483], [8.366, 7.775, 5.344], [2.828, 3.093, 10.073], [2.732, 6.909, 7.04], [1.631, 9.952, 10.964], [0.962, 0.732, 5.16], [7.427, 1.376, 11.38], [5.446, 3.554, 10.498], [2.949, 6.141, 11.291], [9.45, 2.54, 5.408], [2.49, 1.681, 6.897], [7.911, 5.811, 14.898], [7.912, 9.303, 5.685], [6.202, 0.374, 11.112], [6.364, 9.691, 9.924], [9.066, 6.73, 6.399], [7.845, 5.336, 13.303], [4.341, 6.862, 6.695], [4.889, 5.607, 5.79], [7.027, 9.597, 13.493], [9.337, 5.275, 5.717], [9.718, 3.629, 8.987], [5.77, 10.026, 12.495], [0.046, 7.358, 6.729], [2.864, 5.974, 15.544], [9.069, 4.163, 10.342], [7.828, 9.237, 7.319], [9.559, 9.442, 22.354], [1.676, 2.719, 19.868], [4.098, 2.555, 15.95], [0.172, 0.692, 22.074], [6.89, 7.691, 23.445], [5.739, 2.442, 23.884], [4.299, 2.44, 22.365], [2.931, 9.433, 23.827], [9.15, 0.95, 18.046], [0.487, 5.942, 23.89], [9.75, 8.065, 14.127], [5.739, 5.945, 23.884], [4.041, 5.977, 20.314], [9.33, 2.385, 20.261], [6.891, 4.192, 23.45], [2.93, 5.936, 23.838], [1.072, 10.422, 16.386], [0.172, 4.19, 22.078], [9.556, 2.442, 22.357], [2.788, 7.536, 19.693], [2.894, 0.69, 21.879], [5.419, 4.19, 22.068], [2.93, 2.432, 23.843], [1.798, 5.594, 19.156], [9.558, 5.942, 22.353], [8.716, 6.855, 17.657], [0.487, 2.439, 23.894], [9.51, 4.032, 18.175], [6.534, 0.588, 17.682], [1.858, 3.5, 14.494], [6.801, 5.612, 19.509], [7.936, 1.019, 16.236], [0.07, 6.215, 18.295], [6.563, 8.184, 17.304], [10.467, 9.491, 17.92], [5.42, 7.688, 22.059], [4.302, 5.938, 22.364], [2.897, 7.678, 21.878], [8.178, 2.446, 23.822], [1.237, 6.955, 15.081], [0.865, 8.023, 19.158], [4.181, 2.435, 20.267], [1.639, 7.687, 23.464], [1.637, 4.187, 23.47], [8.147, 4.192, 21.865], [8.929, 9.532, 16.373], [2.684, 4.111, 16.231], [8.147, 0.696, 21.865], [6.888, 0.692, 23.448], [6.847, 2.597, 19.318], [2.853, 0.883, 19.808], [8.178, 9.442, 23.815], [3.151, 4.216, 19.772], [9.412, 5.906, 20.134], [7.749, 0.602, 19.592], [2.894, 4.18, 21.886], [0.488, 9.44, 23.891], [4.304, 9.438, 22.356], [7.053, 2.852, 16.472], [1.639, 0.688, 23.466], [0.634, 5.179, 16.574], [0.175, 7.692, 22.07], [8.143, 4.154, 19.748], [5.739, 9.442, 23.878], [8.179, 5.946, 23.817], [9.598, 1.999, 15.538], [8.149, 7.69, 21.862], [9.062, 9.452, 19.695], [8.178, 9.129, 12.419], [5.417, 0.692, 22.063], [0.198, 2.289, 18.592], [7.966, 7.772, 15.927], [7.513, 0.355, 14.4], [3.027, 9.57, 12.535], [8.546, 3.849, 13.389], [7.506, 7.556, 19.499], [9.435, 4.084, 15.659], [3.942, 0.896, 18.099], [2.388, 5.283, 12.534], [9.175, 2.615, 11.802], [1.843, 8.549, 13.998], [2.93, 0.862, 15.963], [4.061, 4.062, 17.98], [6.41, 9.55, 19.691], [3.621, 9.48, 20.155], [4.51, 5.886, 11.115], [5.004, 9.41, 17.838], [1.554, 2.623, 17.12], [5.446, 2.508, 17.686], [0.47, 7.745, 16.759], [3.771, 7.885, 18.079], [9.993, 0.959, 12.768], [1.073, 0.371, 18.99], [4.716, 1.112, 10.854], [2.889, 7.716, 11.575], [0.092, 10.45, 14.361]]}, "structure_after_r2SCAN": {"cell_angstrom": [10.5, 10.5, 29.0], "elements": "O O O O O Si Si O Si Si Si O Si Si O O O Si O Si Si O O Si Si Si O O O O O Si O O O O O O O O Si O O O Si O O O O O O O O Si O O O Si Si O Si Si Si O Si O Si O O O O O Hf O O O Hf O Hf O O O O O O O Hf O O O Hf Hf O O O O Hf O O O O O O Hf Hf O Hf O Hf O O Hf O O Hf Hf O O Hf O Hf O Hf O Hf O Hf O O Hf O Hf O O Hf O O O O O O O Hf Hf O Ce O Ce Ce O O Zr O Zr O O O O Zr O Zr O O O O O O Ce", "tags": "101011000000111100101101001100010011001110100001010111001011010010110110211222221212112212212221212111111112222111222112211211122212121221211211111111111111111111111111", "positions_angstrom": [[10.387, 8.023, 11.269], [6.463, 9.793, 5.106], [8.535, 6.401, 12.221], [7.145, 3.904, 5.487], [6.41, 5.0, 12.512], [9.304, 0.71, 8.808], [5.062, 9.721, 5.944], [4.737, 3.018, 6.03], [2.286, 0.317, 6.024], [1.471, 7.931, 7.293], [6.609, 5.971, 8.379], [3.157, 4.156, 7.76], [1.27, 4.339, 13.004], [9.216, 7.845, 12.373], [1.196, 8.201, 8.892], [2.302, 0.65, 13.746], [5.326, 6.929, 8.005], [5.747, 4.28, 6.222], [0.485, 3.385, 12.012], [3.699, 2.698, 7.22], [0.549, 9.02, 10.143], [2.288, 5.697, 9.774], [3.79, 0.089, 5.388], [5.814, 5.066, 11.011], [8.681, 3.822, 6.055], [6.807, 9.943, 8.373], [9.782, 9.895, 9.58], [4.284, 10.003, 15.664], [4.597, 8.189, 5.834], [6.177, 4.528, 7.773], [0.676, 4.201, 8.399], [4.313, 2.488, 9.976], [8.748, 3.639, 7.675], [8.982, 10.395, 5.167], [0.269, 5.435, 13.755], [6.799, 5.813, 9.957], [1.889, 9.407, 6.735], [8.011, 6.479, 7.659], [9.876, 2.042, 9.567], [7.7, 0.812, 8.619], [2.176, 4.274, 9.049], [4.516, 2.015, 8.439], [6.712, 8.28, 14.248], [9.978, 0.842, 7.383], [9.97, 1.032, 5.767], [5.452, 10.163, 7.483], [8.366, 7.775, 5.344], [2.78, 3.093, 10.055], [2.732, 6.909, 7.04], [1.602, 10.008, 10.887], [0.962, 0.732, 5.16], [7.358, 1.406, 11.304], [5.37, 3.6, 10.484], [2.97, 6.209, 11.152], [9.45, 2.54, 5.408], [2.49, 1.681, 6.897], [7.997, 5.776, 14.757], [7.912, 9.303, 5.685], [6.145, 0.403, 11.045], [6.315, 9.7, 9.9], [9.066, 6.73, 6.399], [7.849, 5.306, 13.178], [4.341, 6.862, 6.695], [4.889, 5.607, 5.79], [7.025, 9.517, 13.291], [9.337, 5.275, 5.717], [9.72, 3.634, 8.965], [5.729, 10.002, 12.391], [0.046, 7.358, 6.729], [2.937, 6.025, 15.196], [9.023, 4.158, 10.296], [7.828, 9.237, 7.319], [9.61, 9.488, 21.985], [1.75, 2.763, 19.521], [4.163, 2.611, 15.61], [0.223, 0.738, 21.706], [6.942, 7.738, 23.076], [5.79, 2.488, 23.515], [4.351, 2.486, 21.996], [2.982, 9.479, 23.458], [9.197, 0.985, 17.723], [0.538, 5.988, 23.521], [9.702, 8.03, 13.943], [5.791, 5.991, 23.515], [4.116, 6.03, 19.943], [9.395, 2.435, 19.904], [6.942, 4.238, 23.081], [2.981, 5.983, 23.469], [1.12, 10.474, 16.112], [0.224, 4.236, 21.709], [9.608, 2.488, 21.988], [2.861, 7.577, 19.332], [2.945, 0.736, 21.51], [5.471, 4.236, 21.699], [2.982, 2.478, 23.474], [1.894, 5.631, 18.769], [9.609, 5.988, 21.984], [8.778, 6.926, 17.411], [0.539, 2.485, 23.525], [9.566, 4.045, 17.805], [6.558, 0.618, 17.338], [1.885, 3.51, 14.254], [6.866, 5.636, 19.169], [7.992, 1.02, 15.941], [0.139, 6.27, 18.006], [6.598, 8.222, 17.037], [10.51, 9.521, 17.636], [5.472, 7.734, 21.69], [4.353, 5.984, 21.995], [2.948, 7.724, 21.51], [8.229, 2.492, 23.453], [1.258, 6.948, 14.811], [0.926, 8.056, 18.858], [4.252, 2.477, 19.893], [1.69, 7.733, 23.094], [1.689, 4.233, 23.101], [8.198, 4.238, 21.496], [8.978, 9.545, 16.106], [2.776, 4.194, 15.936], [8.198, 0.742, 21.496], [6.939, 0.739, 23.079], [6.922, 2.631, 18.964], [2.916, 0.932, 19.456], [8.23, 9.489, 23.446], [3.23, 4.264, 19.422], [9.498, 5.907, 19.796], [7.797, 0.653, 19.274], [2.946, 4.226, 21.517], [0.54, 9.486, 23.522], [4.355, 9.484, 21.987], [7.136, 2.861, 16.137], [1.691, 0.734, 23.097], [0.725, 5.247, 16.275], [0.226, 7.739, 21.7], [8.206, 4.196, 19.387], [5.791, 9.488, 23.508], [8.23, 5.992, 23.448], [9.659, 1.959, 15.207], [8.2, 7.736, 21.493], [9.12, 9.506, 19.391], [8.133, 9.051, 12.18], [5.469, 0.738, 21.694], [0.267, 2.306, 18.276], [8.03, 7.768, 15.682], [7.544, 0.279, 14.156], [3.093, 9.619, 12.363], [8.543, 3.82, 13.238], [7.507, 7.615, 19.195], [9.574, 4.04, 15.399], [3.968, 0.954, 17.729], [2.386, 5.307, 12.348], [9.148, 2.572, 11.676], [1.809, 8.601, 13.794], [2.955, 0.943, 15.667], [4.144, 4.114, 17.63], [6.463, 9.611, 19.371], [3.709, 9.522, 19.761], [4.543, 6.001, 11.079], [5.018, 9.456, 17.484], [1.597, 2.695, 16.792], [5.514, 2.543, 17.32], [0.516, 7.79, 16.463], [3.803, 7.92, 17.692], [9.968, 0.885, 12.512], [1.124, 0.411, 18.681], [4.656, 1.133, 10.841], [2.844, 7.775, 11.404], [0.125, 10.382, 14.099]]}, "run_times": ["melt and quench of 2 cells with the learned potential PET-MAD, 64 runs (168 atoms): 3,961 to 6,236 s each on 4 vCPUs (AMD EPYC, Intel Xeon).", "r²SCAN relaxation, 126 runs (168 atoms): 419 to 7,261 s each on 16 vCPUs (AMD EPYC, Intel Xeon).", "HSE06 single point, 4 runs (168 atoms): 572 to 2,660 s each on 16 vCPUs (AMD EPYC, Intel Xeon).", "r²SCAN relaxation, with no result as it passed its time limit: 21,604 s on 16 vCPUs (AMD EPYC)."]}